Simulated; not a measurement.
{"formula": "NaAgInCl6", "space_group": "P312", "property": "relaxed structure and formation energy", "method": {"name": "r²SCAN+rVV10", "program": "dft"}, "notes": ["A learned potential took the relaxation's first steps, and DFT finished it. No distortion of lower symmetry was looked for, except any that an order of spins or orbitals brings, so the crystal may be unstable against one.", "The hull is built from a list of measured and predicted phases of these elements, in the same method. Most of those were relaxed by a learned potential and then loosely by DFT, which in a few left the potential's cell as it was.", "In our tests the cohesive energies of 22 transition metals missed by 0.4 eV per atom on average, and a compound carries its elements' errors in proportion.", "The states at the Fermi level are averaged over about 0.1 eV.", "The formation energy is relative to bcc Na, fcc Ag, fcc In and Cl₂ molecules.", "Our list of phases has no other structure of this formula, so none was compared.", "Without a U, r²SCAN+rVV10 can turn an insulating oxide or halide with moments into a metal.", "r²SCAN+rVV10 can give a metal moments that are too large, or that the real one lacks, and can choose the wrong order."], "caution": "Some of these results are doubtful; see the notes after them.", "values": {"formation_energy_eV_per_atom": -1.287, "energy_above_hull_meV_per_atom": 33, "cohesive_energy_eV_per_atom": 2.93, "band_gap_eV": 0.0, "states_at_fermi_level_per_eV_per_atom": 0.67, "unenhanced_sommerfeld_coefficient_mJ_per_K2_per_mol_of_atoms": 1.57, "density_g_per_cm3": 3.45, "volume_Å3_per_atom": 24.49, "magnetic_order": "ferromagnetic", "kind_of_order_is_decided_in_this_method": true, "net_moment_μB_per_formula_unit": 1.0, "dimensions_of_bonding": 3, "is_polar": false, "nearest_neighbours_Å": {"In–Cl": 2.53, "Ag–Cl": 2.59, "Na–Cl": 2.78}, "neighbours": {"Na": "6 Cl at 2.78 Å [NaCl₆ octahedron]", "Ag": "6 Cl at 2.59 Å [AgCl₆ octahedron, angles 84 to 93°]", "In": "6 Cl at 2.53 Å [InCl₆ octahedron, angles 86 to 93°]", "Cl": "1 In at 2.53 Å, 1 Ag at 2.59 Å and 1 Na at 2.78 Å"}, "shortest_distances_of_other_pairs_Å": {"Ag–In": 3.77}, "lowest_mixture_of_other_formulas": [{"formula": "Na3InCl6", "space_group": "P-31c", "share_of_atoms": 0.37, "formation_energy_eV_per_atom": -1.877, "structure_is_from": "the Materials Project"}, {"formula": "Ag3Cl5", "space_group": "C2/m", "share_of_atoms": 0.296, "formation_energy_eV_per_atom": -0.621, "structure_is_by_analogy": true}, {"formula": "InCl3", "space_group": "C2/m", "share_of_atoms": 0.296, "formation_energy_eV_per_atom": -1.461, "structure_is_by_analogy": true}, {"formula": "Cl2", "space_group": "Cmce", "share_of_atoms": 0.037, "formation_energy_eV_per_atom": -0.207, "structure_is_from": "the Materials Project"}], "energy_above_that_mixture_meV_per_atom": 33}, "structure": {"cell": {"a": 6.527, "c": 5.975}, "sites": [["Na", "1a", 0, 0, 0], ["Ag", "1d", "1/3", "2/3", 0.5], ["In", "1f", "2/3", "1/3", 0.5], ["Cl", "6l", 0.3589, 0.0077, 0.2576]], "relaxed_in": "r²SCAN+rVV10", "before_relaxation": {"source": "a calculated one from the Alexandria database", "space_group": "P312", "cell": {"a": 6.661, "c": 6.236}, "sites": [["Na", "1a", 0, 0, 0], ["Ag", "1d", "1/3", "2/3", 0.5], ["In", "1f", "2/3", "1/3", 0.5], ["Cl", "6l", 0.3635, 0.0091, 0.265]]}}, "notes_on_the_results": {"notes": ["Through its 6 Cl, Na shares corners with 6 Ag and 6 In. Through its 6 Cl, Ag shares edges with 3 In, and corners with 6 Na. Through its 6 Cl, In shares edges with 3 Ag, and corners with 6 Na.", "The Ag ions lie on a symmetry axis and, by a rough count from the net moment, may have their d level partly filled. Uniform strains that split it led to no clearly lower state, but no run started from a Jahn–Teller distortion that alternates from ion to ion. So r²SCAN+rVV10 could have missed a gap that needs such a distortion, or an order of the orbitals or charges."], "on_the_method": {"known_error": "On compounds with a large volume per atom in our tests, it missed measured formation enthalpies by 0.06 eV per atom and volumes by 1.7% on average. Its competing phases and elements may have used any of our builds. Put on one zero, their energies agreed within 0.13 meV per atom in nine of ten, but about one magnetic run in fifty ended in another state."}}, "run_times": {"relaxation_and_ground_state": ["The learned potential PET-MAD, first guess at the structure, which DFT may not use (9 atoms): 9 s on 4 vCPUs (AMD EPYC).", "r²SCAN+rVV10 single point, 7 runs (9 atoms): from 16 s to 35 s (both of those: 80 k-points, spin-polarised, light settings) on 4 vCPUs (Intel Xeon), summing to 2.5 min.", "r²SCAN+rVV10 single point, 8 runs (spin-polarised): from 11 s (18 atoms, 48 k-points, light settings) to 6.5 min (36 atoms, 192 k-points) on 16 vCPUs, summing to 8.9 min.", "r²SCAN+rVV10 relaxation (9 atoms, 6×6×6 k-mesh, spin-polarised, 6 steps): 21 s on 16 vCPUs (AMD EPYC).", "r²SCAN+rVV10 single point with band energies, 3 runs (9 atoms, 768 k-points, spin-polarised): from 11 s (bands at 135 k-points) to 23 s (bands at 21 k-points) on 16 vCPUs, summing to 51 s.", "Together these used 2.9 vCPU-hours."]}}